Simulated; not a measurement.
{"formula": "WMo3", "space_group": "P2/m", "property": "phonon-limited electrical resistivity", "method": {"name": "Harmonic phonons and their coupling to the electrons by linear response in r²SCAN, without spin–orbit coupling, and then the Boltzmann equation, whose result our own script scales to the converged plasma energy", "program": "dft", "known_error": "In our tests it gave 0.35 to 1.6 times the measured resistivities of 37 compounds, and typically 0.85 times."}, "notes": ["W and Mo are ordered here on sites with like surroundings, over which a real sample may mix them at random. The resistivity is the ordered model's. Scattering by disorder is left out, and can far outweigh the phonons', so the disordered alloy's may be many times higher.", "The mesh of phonons stands for a supercell 11 Å wide. The electrons' smearing of 0.4 eV, with which the phonons were calculated, can hide a weak charge-density wave. For the sums over the Fermi surface, the phonons and their coupling were interpolated onto a much denser mesh.", "The resistivity that is given without an axis is the inverse of the conductivity's mean over directions, the mean free path is a mean too, and the plasma energy a root mean square.", "The mean free path isn't scaled to the converged plasma energy, and its convergence with the mesh for the Fermi surface wasn't checked. With an eighth of the points on the mesh for the Fermi surface, the resistivity comes out within 1%, and the wire's differs by under 1%. The full mesh's density of states is within 3% of the converged one. The phonons' own mesh wasn't refined. At q = (0, 0, 0.5), q = (0, 0.5, 0.5), q = (0.5, 0, −0.5) and q = (0.5, 0.5, −0.5) in the reciprocal axes of the cell that is given, where a distortion would double the primitive cell, the phonons are merely interpolated, so an instability there could be missed.", "Spin–orbit coupling is left out, which may matter with W.", "In our tests on 20 superconductors, λ in r²SCAN was typically 1.5 times the value inferred from experiment."], "structure": {"cell": {"a": 2.733, "b": 4.462, "c": 5.234, "beta": 100.05}, "sites": [["W", "1a", 0, 0, 0], ["Mo", "1g", 0.5, 0, 0.5], ["Mo", "2n", 0.2522, 0.5, 0.7503]], "relaxed_in": "r²SCAN", "starting_structure": "a calculated one from the Alexandria database"}, "values": {"resistivity_300K_microohm_cm": 5.6, "principal_resistivity_300K_microohm_cm": [5.5, 5.6, 5.7], "directions_of_principal_resistivity": ["at 37° to a", "at 47° to c", "along b"], "resistivity_rise_300K_percent_per_K": 0.38, "resistivity_77K_microohm_cm": 0.62, "resistivity_of_8nm_wire_along_best_of_three_axes_300K_microohm_cm": 11, "current_weighted_mean_free_path_300K_nm": 14, "drude_lifetime_300K_fs": 13, "electronic_thermal_conductivity_by_wiedemann_franz_300K_W_per_m_K": 130, "plasma_energy_eV": 8.1, "principal_plasma_energy_eV": [8.0, 8.1, 8.2], "directions_of_principal_plasma_energy": ["along b", "at 39° to c", "at 29° to a"], "root_mean_square_fermi_speed_1e6_m_per_s": 0.89, "states_of_both_spins_at_fermi_level_per_eV_per_atom": 0.5, "electron_phonon_coupling_lambda": 0.37, "transport_electron_phonon_coupling": 0.35, "phonon_energy_below_which_half_of_the_transport_coupling_lies_meV": 23, "phonon_energy_below_which_half_of_the_resistivity_at_77K_lies_meV": 22}, "ground_state": {"method": "r²SCAN", "program": "dft", "energy_above_hull_meV_per_atom": 4, "magnetic_order": "none"}, "notes_on_the_results": {"notes": ["In μΩ cm, the resistivity is 1207 times the transport coupling, λ_tr, over the square of the plasma energy in eV, times 0.93 for how fully 300 K excites the phonons, and times 0.94 for the rest: the current favours the states that scatter least, and the bands change within kT of the Fermi level. The rise with temperature and the value at 77 K are by Ziman's formula, which at 77 K lay 10 to 80% above the full Boltzmann equation in our tests.", "The wire is a square one along a, the best of three directions at right angles, whose walls scatter every electron diffusely. Wires in other directions may differ: in our two tests on cubic metals, they gave up to 7% more in NiAl, and about twice as much in ReO₃."]}, "run_times": {"this_property": ["r²SCAN single point (4 atoms, 160 k-points): 5 s on 4 vCPUs (Intel Xeon).", "r²SCAN relaxation (4 atoms, 588 k-points, 5 steps): 12 s on 4 vCPUs (Intel Xeon).", "r²SCAN relaxation (4 atoms, 3,420 k-points, 4 steps): 13 s on 16 vCPUs (AMD EPYC).", "r²SCAN DFPT electron–phonon coupling with its ground state, Boltzmann resistivity and Eliashberg equations (4 atoms, 648 k-points, 24-point q-mesh, 12,288-point fine k- and q-mesh): 28 min on 60 vCPUs (Intel Xeon).", "Together these used 29 vCPU-hours."]}}